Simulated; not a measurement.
{"formula": "Ca3As2", "space_group": "P-3m1", "property": "spin–orbit splittings at the band edges", "method": {"name": "r²SCAN with spin–orbit coupling", "program": "dft", "known_error": "In our tests on 11 semiconductors with no atom heavier than tellurium, r²SCAN's split-off energies were typically 5% under the measured ones (in Carrier and Wei, arXiv:cond-mat/0403409), while its gaps are usually too narrow, and its spin splittings have had only one test against measurement (Sakano et al., arXiv:1205.3005)."}, "notes": ["The bands, and so the gap, were made self-consistent with spin–orbit coupling, with no atom moved.", "The crystal has an inversion, which with time reversal keeps every level twofold, so no band's spins are split.", "The remaining notes are on the crystal's structure and ground state.", "The gap in r²SCAN+rVV10 is typically 20 to 30% too narrow, by our tests."], "caution": "The crystal's structure or ground state is in some doubt; see the notes after the results.", "values": {"r²SCAN_gap_without_the_coupling_eV": 1.5, "r²SCAN_gap_with_the_coupling_eV": 1.49, "valence_top_at": "Γ", "conduction_bottom_at": "K", "valence_spin_splitting_meV": 0, "valence_spin_splitting_coefficient_α_eV_Å": 0, "conduction_spin_splitting_meV": 0, "conduction_spin_splitting_coefficient_α_eV_Å": 0}, "structure": {"cell": {"a": 4.787, "c": 7.043}, "sites": [["Ca", "1a", 0, 0, 0], ["Ca", "2d", "1/3", "2/3", 0.3379], ["As", "2d", "1/3", "2/3", 0.7732]], "relaxed_in": "r²SCAN+rVV10", "starting_structure": "a calculated one from the Alexandria database"}, "ground_state": {"method": "r²SCAN+rVV10", "program": "dft", "energy_above_hull_meV_per_atom": 22, "magnetic_order": "none"}, "notes_on_the_results": {"notes": ["Without the coupling, neither edge is a threefold level that lies clear of the other bands, so no split-off energy is given.", "The remaining notes are on the crystal's structure and ground state.", "The crystal lies 22 meV per atom above another structure of this formula, one from our own calculations in space group Pnma."]}, "run_times": {"this_property": ["r²SCAN single point, 2 runs (5 atoms): 5 s (100 k-points) and 7 s (288 k-points) on 4 vCPUs (AMD EPYC).", "r²SCAN single point with band energies, 2 runs (5 atoms, 100 k-points): 5 s (bands at 7 k-points) and 10 s (bands at 69 k-points) on 4 vCPUs (AMD EPYC).", "r²SCAN+SOC single point with band energies (5 atoms, 100 k-points, with a search for the band edges over many further k-points): 7 s on 16 vCPUs (AMD EPYC).", "Together these used 3.7 vCPU-minutes."]}}